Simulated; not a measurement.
{"formula": "Ni2HfSn", "space_group": "Fm-3m", "property": "sound speeds, the Debye temperature, and rough estimates of the thermal conductivity", "method": {"name": "Christoffel's equation for sound, starting from the crystal as relaxed in PBEsol", "program": "dft", "run_in": "PBEsol", "by_quantity": ["Debye temperature, longitudinal speed of sound, transverse speed of sound: PBEsol, from the elastic constants"], "in_general": "The elastic constants, from strained cells in the ground state's own method, give the speeds and the Debye temperature. Cahill's model gives the conductivity of a glass, and Slack's formula a rough one for the crystal, with no scattering calculated and the anharmonicity guessed from Poisson's ratio. In our test on 51 measured crystals, with r²SCAN's elastic constants, Slack's was typically off by a factor of 2.6, either way. The ground state's own program gives the stresses. Our own scripts fit the elastic constants to them, and apply the published formulas."}, "values": {"longitudinal_sound_speed_of_a_polycrystal_in_km/s": 4.59, "shear_sound_speed_of_a_polycrystal_in_km/s": 2.15, "Debye_mean_of_the_sound_speeds_in_km/s": 2.38, "highest_sound_speed_in_any_direction_in_km/s": 4.96, "lowest_sound_speed_in_any_direction_in_km/s": 1.54, "acoustic_impedance_of_a_polycrystal_in_MRayl": 53.1, "Debye_temperature_from_the_elastic_constants_in_K": 288, "least_lattice_thermal_conductivity_at_300_K_by_Cahill's_model_in_W/(m_K)": 0.75, "lattice_thermal_conductivity_at_300_K_by_Slack's_formula_in_W/(m_K)": null}, "structure": {"cell": {"a": 6.199}, "sites": [["Ni", "8c", 0.25, 0.25, 0.25], ["Hf", "4a", 0, 0, 0], ["Sn", "4b", 0.5, 0.5, 0.5]], "relaxed_in": "PBEsol", "starting_structure": "a measured one from the Crystallography Open Database"}, "notes_on_the_results": {"notes": ["Sound, from the elastic constants by the DFT code's PBEsol: in a polycrystal 4.59 km/s lengthwise and 2.15 in shear, from a bulk modulus of 172 GPa, a shear modulus of 53.6 GPa and a density of 11.56 g/cm³. Its acoustic impedance is 53.1 MRayl.", "The three waves' speeds in km/s are 4.25, 2.69 and 2.69 along a. Over all directions they range from 1.54 to 4.96.", "Debye temperature: 288 K, from a mean speed of 2.38 km/s, which is over the single crystal's directions and weights the slowest waves most.", "Cahill's model gives 0.75 W/(m K) at 300 K for the conductivity that its lattice would have as a glass, which is roughly the least that it could have.", "In PBEsol it is a metal, whose electrons carry and scatter heat, so Slack's estimate is left out."]}, "run_times": {"this_calculation": ["PBEsol relaxation in a fixed cell for the elastic constants, 2 runs (4 atoms, 17×17×17 k-mesh, 3 steps): 16 to 18 s each on 16 vCPUs (AMD EPYC)."]}}